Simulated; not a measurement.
{"formula": "KFePuSe3", "space_group": "P2_1/m", "property": "magnetic ordering temperature, exchange couplings and magnons", "method": {"name": "r²SCAN linear response, with a classical Monte Carlo", "program": "The DFT code and UppASD 6.0.2", "known_error": "On insulators it came within a fifth of the measured ordering temperature for 10 of 16 in our first test, but within a quarter for only 3 of 11 in a second, where it gave 0.5 to 5 times the measured one."}, "notes": ["These values belong to the calculated collinear order, which may well not be the real one, and another order would have others.", "The spins are turned slightly, with all the electrons free to relax, and the energy is mapped on E = −Σ J e·e over pairs of unit vectors, so a positive J favours parallel spins.", "The response is on a k-mesh of 48 points, with 252 empty bands and a smearing of 0.05 eV.", "The Curie–Weiss temperature is much rougher than an ordering temperature, and can have the wrong sign where couplings compete.", "For Cr, Mn, Fe and Ni, r²SCAN's couplings are about 1.1 to 1.7 times too strong (judging by Alaei et al., arXiv:2504.15764). Classical spins order too low, which partly hides that in the temperature.", "An element's sites are numbered as they come in the structure.", "The remaining notes are on the crystal's structure and ground state.", "A partly filled 5f shell has several states in r²SCAN, and a calculation can end in one that is up to 0.1 eV per atom above the lowest, with another gap and another ranking of the magnetic orders.", "r²SCAN puts the filled 5f levels of plutonium too high and the empty ones too low, so the real gap may be much wider than r²SCAN's.", "r²SCAN+rVV10 can choose the wrong magnetic order, or give one to a crystal that really has none.", "r²SCAN puts the magnetic metals Cr, Fe and Co too low in energy beside many of their compounds, so this crystal's energy above the hull may be too high."], "caution": "Some of these results are doubtful; see the notes after them.", "values": {"neel_temperature_K": null}, "structure": {"cell": {"a": 9.177, "b": 4.098, "c": 9.41, "beta": 105.42}, "sites": [["K", "2e", 0.1909, 0.25, 0.2216], ["Fe", "2e", 0.0684, 0.25, 0.5825], ["Pu", "2e", 0.6657, 0.25, 0.1584], ["Se", "2e", 0.1111, 0.25, 0.8476], ["Se", "2e", 0.5537, 0.25, 0.8402], ["Se", "2e", 0.794, 0.25, 0.4818]], "relaxed_in": "r²SCAN+rVV10", "starting_structure": "a calculated one from the Alexandria database"}, "ground_state": {"method": "r²SCAN+rVV10", "program": "dft", "energy_above_hull_meV_per_atom": 42, "magnetic_order": "antiferromagnetic"}, "notes_on_the_results": {"notes": ["Because of the f moments of Pu, none of the figures below is given as a value.", "In this calculation it is an insulator, with a gap of 0.36 eV. That is judged on a k-mesh, between whose points so narrow a gap may close. Its spins are Fe 3.85 and Pu 4.88 μB, with what they induce around them. The moments on Se1 (0.11 μB) and Se3 (0.14 μB) count as induced, and not as spins. Spin–orbit coupling is left out, and the functional describes the f moments of Pu badly, so what follows may be far from the truth.", "The chief couplings in meV, each with the first atom's number of such neighbours and how their spins lie: Fe–Fe +73.6 (2 at 2.67 Å, parallel), −30.0 (2 at 4.10 Å, parallel), +6.1 (2 at 6.38 Å, parallel), −0.39 (2 at 8.53 Å, opposed); Fe–Pu −17.3 (2 at 3.60 Å, opposed), −7.8 (1 at 4.66 Å, opposed); Pu–Pu +6.7 (2 at 4.10 Å, parallel), +2.6 (2 at 4.18 Å, opposed).", "All of one atom's couplings add up to: Fe +141, Pu +52.6 meV. In such a sum each counts as positive where it favours this order. The model fades them out between 7 and 14 Å, and each sum is of the faded ones, though the chief couplings are given whole. In the model, parallel spins lie 42 meV per spin above this order, with the structure held.", "Cooled in UppASD, the model ends in another collinear order, 3.4 meV per spin below this order. That gain is 6.6% of the cooled state's energy. In that state the Pu–Pu pairs at 4.18 Å that are opposed in this order have a mean cosine of +1.00, and the Fe–Pu pairs at 7.77 Å that are parallel in this order have a mean cosine of −1.00.", "In a classical Monte Carlo (UppASD) the cooled state orders at 119 K, against 455 K in mean field. That state isn't the collinear order that was calculated. In one direction its order has next to no stiffness, since its layers or chains are hardly coupled or since couplings cancel, and a lone layer or chain of such spins never quite orders. So the Monte Carlo's figure is only an estimate: the temperature at which the order spreads across the finite sample that was simulated, or across one of its layers. Whether and where the real crystal orders would depend on its anisotropy and on quantum fluctuations, which are left out. The Curie–Weiss temperature is +20 K for these classical spins.", "With the same couplings, quantum spins that all had one S would have mean-field and Curie–Weiss temperatures (S + 1)/S times as large as these classical ones. But the model's moments differ in size, and if the real spins do too, no such factor holds.", "The remaining notes are on the crystal's structure and ground state.", "The ground state's moments on plutonium are the spins alone, without the orbital moments that spin–orbit coupling brings. The real moments on plutonium, and their order, may be quite different, or they may vanish.", "The ground state's band edges weren't searched for again with spin–orbit coupling, so its gap with that may be too wide."]}, "run_times": {"this_property": ["r²SCAN single point (24 atoms, 24 k-points, spin-polarised, light settings): 83 s on 16 vCPUs (Intel Xeon).", "r²SCAN single point with exchange couplings (24 atoms, 48 k-points, spin-polarised): 30 min on 32 vCPUs (Intel Xeon).", "UppASD, classical Heisenberg Monte Carlo temperature scan with the model's ground state (8 spins and 520 couplings per cell, supercells of some thousands of spins): 54 s on 16 vCPUs (AMD EPYC).", "Together these used 16 vCPU-hours."]}}